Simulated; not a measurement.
{"formula": "KCr3O8", "space_group": "C2/m", "property": "infrared spectrum", "method": {"name": "r²SCAN+U (U = 1 eV on Cr), from the harmonic vibrations at Γ and the Born charges, with those charges from Berry phases, and with the electronic permittivity in HSE06", "program": "dft", "known_error": "In our tests of r²SCAN on 200 measured infrared and Raman lines of 41 crystals, half of the frequencies were within 1.6% and nine in ten within 7%, soft ones worst, but no intensity was compared with a measurement; none of those tests was on a magnet."}, "notes": ["In our tests HSE06's electronic permittivity was 5% below the measured one in MnO, and 7 to 25% below PBEsol+U's in four oxides.", "By symmetry, the optical modes are 9Ag + 6Bg, seen in Raman spectra alone; and 7Au + 11Bu, seen in infrared spectra alone.", "Only a few kinds of bond are examined in naming a mode's motion, so it may also stretch others.", "The magnetic order has less symmetry than the atoms, and the modes are averaged over its domains, so any splitting that it causes is left out.", "The lines are at their harmonic, transverse frequencies. Stability away from Γ wasn't calculated. Intensities are areas, averaged over directions and for a mole of the formula as it's written. A relative one has the largest as 100, and is null where symmetry forbids the line. Brackets give the direction of the field that is absorbed. Only the main shares of the kinetic energy are given.", "The remaining notes are on the crystal's structure and ground state.", "In our tests on oxides, the gap in r²SCAN with a U missed measured ones by 0.5 eV on average, and was about as often too wide as too narrow.", "r²SCAN+U can choose the wrong magnetic order, or give one to a crystal that really has none."], "structure": {"cell": {"a": 8.557, "b": 5.449, "c": 7.655, "beta": 95.12}, "sites": [["K", "2a", 0, 0, 0], ["Cr", "2c", 0, 0, 0.5], ["Cr", "4i", 0.374, 0, 0.7043], ["O", "4i", 0.2258, 0, 0.5537], ["O", "4i", 0.3167, 0, 0.897], ["O", "8j", 0.0179, 0.2489, 0.3183]], "relaxed_in": "r²SCAN+U (U = 1 eV on Cr)", "starting_structure": "a measured one from the Crystallography Open Database"}, "values": {"infrared_active_lines": 18, "strongest_line_cm-1": 824, "its_intensity_km_per_mol": 3563, "total_intensity_km_per_mol": 9704, "highest_polar_longitudinal_frequency_cm-1": 1046, "lines": [{"frequency_cm-1": 74, "symmetry": "Bu (⊥ b)", "relative_intensity": 0, "raman_active": false, "kinetic_energy": "K 86%"}, {"frequency_cm-1": 84, "symmetry": "Au (∥ b)", "relative_intensity": 0, "raman_active": false, "kinetic_energy": "K 79%, O 15%"}, {"frequency_cm-1": 93, "symmetry": "Bg", "relative_intensity": null, "raman_active": true, "kinetic_energy": "O 100%"}, {"frequency_cm-1": 120, "symmetry": "Ag", "relative_intensity": null, "raman_active": true, "kinetic_energy": "O 67%, Cr 33%"}, {"frequency_cm-1": 138, "symmetry": "Bg", "relative_intensity": null, "raman_active": true, "kinetic_energy": "O 62%, Cr 38%"}, {"frequency_cm-1": 141, "symmetry": "Bu (⊥ b)", "relative_intensity": 2, "raman_active": false, "kinetic_energy": "O 51%, K 39%"}, {"frequency_cm-1": 158, "symmetry": "Au (∥ b)", "relative_intensity": 0, "raman_active": false, "kinetic_energy": "O 89%"}, {"frequency_cm-1": 159, "symmetry": "Ag", "relative_intensity": null, "raman_active": true, "kinetic_energy": "O 59%, Cr 41%"}, {"frequency_cm-1": 176, "symmetry": "Bu (⊥ b)", "relative_intensity": 1, "raman_active": false, "kinetic_energy": "K 50%, O 40%"}, {"frequency_cm-1": 220, "symmetry": "Bg", "relative_intensity": null, "raman_active": true, "kinetic_energy": "O 97%"}, {"frequency_cm-1": 225, "symmetry": "Au (∥ b)", "relative_intensity": 0, "raman_active": false, "kinetic_energy": "O 95%"}, {"frequency_cm-1": 283, "symmetry": "Ag", "relative_intensity": null, "raman_active": true, "kinetic_energy": "O 72%, Cr 28%"}, {"frequency_cm-1": 283, "symmetry": "Bu (⊥ b)", "relative_intensity": 7, "raman_active": false, "kinetic_energy": "Cr 79%, O 21%"}, {"frequency_cm-1": 294, "symmetry": "Au (∥ b)", "relative_intensity": 15, "raman_active": false, "kinetic_energy": "Cr 60%, O 40%"}, {"frequency_cm-1": 353, "symmetry": "Bu (⊥ b)", "relative_intensity": 0, "raman_active": false, "kinetic_energy": "O 88%"}, {"frequency_cm-1": 377, "symmetry": "Bu (⊥ b)", "relative_intensity": 1, "raman_active": false, "kinetic_energy": "Cr 56%, O 44%"}, {"frequency_cm-1": 378, "symmetry": "Ag", "relative_intensity": null, "raman_active": true, "kinetic_energy": "O 98%"}, {"frequency_cm-1": 388, "symmetry": "Au (∥ b)", "relative_intensity": 3, "raman_active": false, "kinetic_energy": "O 82%, Cr 18%"}, {"frequency_cm-1": 397, "symmetry": "Ag", "relative_intensity": null, "raman_active": true, "kinetic_energy": "O 79%, Cr 21%"}, {"frequency_cm-1": 402, "symmetry": "Bg", "relative_intensity": null, "raman_active": true, "kinetic_energy": "O 94%"}, {"frequency_cm-1": 413, "symmetry": "Bu (⊥ b)", "relative_intensity": 6, "raman_active": false, "kinetic_energy": "O 66%, Cr 34%"}, {"frequency_cm-1": 436, "symmetry": "Bg", "relative_intensity": null, "raman_active": true, "kinetic_energy": "O 78%, Cr 22%"}, {"frequency_cm-1": 455, "symmetry": "Au (∥ b)", "relative_intensity": 9, "raman_active": false, "kinetic_energy": "O 75%, Cr 25%"}, {"frequency_cm-1": 461, "symmetry": "Ag", "relative_intensity": null, "raman_active": true, "kinetic_energy": "O 85%"}, {"frequency_cm-1": 482, "symmetry": "Bu (⊥ b)", "relative_intensity": 7, "raman_active": false, "kinetic_energy": "O 69%, Cr 31%"}, {"frequency_cm-1": 824, "symmetry": "Au (∥ b)", "relative_intensity": 100, "raman_active": false, "kinetic_energy": "O 64%, Cr 36%", "motion": "stretches Cr–O"}, {"frequency_cm-1": 846, "symmetry": "Bu (⊥ b)", "relative_intensity": 57, "raman_active": false, "kinetic_energy": "O 77%, Cr 23%", "motion": "stretches Cr–O"}, {"frequency_cm-1": 846, "symmetry": "Bg", "relative_intensity": null, "raman_active": true, "kinetic_energy": "O 69%, Cr 31%", "motion": "stretches Cr–O"}, {"frequency_cm-1": 876, "symmetry": "Ag", "relative_intensity": null, "raman_active": true, "kinetic_energy": "O 81%, Cr 19%", "motion": "stretches Cr–O"}, {"frequency_cm-1": 922, "symmetry": "Bu (⊥ b)", "relative_intensity": 31, "raman_active": false, "kinetic_energy": "O 83%, Cr 17%", "motion": "stretches Cr–O"}, {"frequency_cm-1": 944, "symmetry": "Ag", "relative_intensity": null, "raman_active": true, "kinetic_energy": "O 89%", "motion": "stretches Cr–O"}, {"frequency_cm-1": 987, "symmetry": "Bu (⊥ b)", "relative_intensity": 30, "raman_active": false, "kinetic_energy": "O 75%, Cr 25%", "motion": "stretches Cr–O"}, {"frequency_cm-1": 1034, "symmetry": "Ag", "relative_intensity": null, "raman_active": true, "kinetic_energy": "O 69%, Cr 31%", "motion": "stretches Cr–O"}]}, "ground_state": {"method": "r²SCAN+U", "program": "dft", "energy_above_hull_meV_per_atom": 0, "magnetic_order": "antiferromagnetic"}, "notes_on_the_results": {"notes": ["The Born charges, as means over directions and each element's atoms, are 1.33 for K, 3.74 for Cr and −1.57 for O. A line's dipole needn't follow from the mean Born charges, since their principal values run from 1.08 to 1.65 for K, from 2.30 to 5.08 for Cr and from −4.26 to −0.38 for O."]}, "run_times": {"this_property": ["r²SCAN+U finite-difference Γ-point phonons with their ground state (24 atoms, 48 k-points, spin-polarised): 9.9 min on 16 vCPUs (AMD EPYC).", "r²SCAN+U single point with Berry-phase polarisation, 37 runs (24 atoms, 96 k-points, spin-polarised): 17 to 83 s each on 16 vCPUs (AMD EPYC), summing to 29 min.", "HSE06 single point (24 atoms, 12 k-points, spin-polarised): 25 s on 16 vCPUs (AMD EPYC).", "HSE06 DFPT permittivity and Born charges with their ground state (24 atoms, 12 k-points, further k-points of its own for the field's response, spin-polarised): 2.6 min on 32 vCPUs (AMD EPYC).", "Together these used 12 vCPU-hours."]}}